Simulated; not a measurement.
{"formula": "Y3MgRuIr2Zn2", "space_group": "Amm2", "property": "electric field gradients and quadrupole couplings", "method": {"name": "r²SCAN", "program": "dft", "known_error": "These runs use the DFT code's usual PAW data, as the ground state did."}, "notes": ["The gradients are for atoms at rest. Vzz is the tensor's principal value of largest size. A coupling is the size of eQVzz/h, for the isotope's tabulated quadrupole moment Q (Stone, IAEA, INDC(NDS)-0833, 2021). A site's number counts its element's sites in the structure's order.", "Spin–orbit coupling is left out, which can move the gradients at and beside Ir. In our tests it moved some heavy elements' by next to nothing, and Bi's in Bi₂Se₃ by over half.", "At Y1, Y2, Mg, Ru and Zn, a coarser mesh of k-points may change the gradient by up to a quarter, or by 0.04 × 10²¹ V/m² where it is small.", "The gradients are those of the magnetic state, whose order, uneven filling of the orbitals or slight distortion can give a site a gradient or an asymmetry that the structure's symmetry forbids. Where it makes a site's atoms differ, the largest is given. An NQR line leaves out the hyperfine field of that order, which would split it."], "caution": "The crystal's structure or ground state is in some doubt; see the notes after the results.", "structure": {"cell": {"a": 3.899, "b": 12.443, "c": 7.163}, "sites": [["Y", "2a", 0, 0, 0], ["Y", "4d", 0, 0.2087, 0.3997], ["Mg", "2b", 0.5, 0, 0.3594], ["Ru", "2a", 0, 0, 0.617], ["Ir", "4e", 0.5, 0.1673, 0.1042], ["Zn", "4e", 0.5, 0.1247, 0.7229]], "relaxed_in": "r²SCAN", "starting_structure": "a calculated one from the Open Quantum Materials Database"}, "values": {"sites": {"Y1": {"Vzz_1e21_V_per_m2": 4.87, "asymmetry": 0.42}, "Y2": {"Vzz_1e21_V_per_m2": 3.46, "asymmetry": 0.73}, "Mg": {"Vzz_1e21_V_per_m2": -0.99, "asymmetry": 0.3, "isotope": "25Mg", "quadrupole_coupling_size_MHz": 4.76, "highest_NQR_line_MHz": 1.41}, "Ru": {"Vzz_1e21_V_per_m2": -4.21, "asymmetry": 0.58, "isotope": "101Ru", "quadrupole_coupling_size_MHz": 46.8, "highest_NQR_line_MHz": 13.3}, "Ir": {"Vzz_1e21_V_per_m2": 16.8, "asymmetry": 0.5, "Vzz_axis": "along a", "isotope": "191Ir", "quadrupole_coupling_size_MHz": 332, "highest_NQR_line_MHz": 173}, "Zn": {"Vzz_1e21_V_per_m2": -2.4, "asymmetry": 0.46, "isotope": "67Zn", "quadrupole_coupling_size_MHz": 7.08, "highest_NQR_line_MHz": 2.04}}}, "ground_state": {"method": "r²SCAN", "program": "dft", "energy_above_hull_meV_per_atom": 37, "magnetic_order": "antiferromagnetic", "kind_of_order_is_decided_in_this_method": false}, "notes_on_the_results": {"notes": ["By Löwdin's projections in the DFT code, Ir's d orbitals hold 8.38 electrons, and dxy + dx²−y² − (dxz + dyz)/2 − dz² is +0.02, with z along the axis of Vzz. These counts move charge from anions to cations, so they compare only between sites with like neighbours, and to about 0.03 electron. A positive imbalance makes Vzz more positive, but uneven p orbitals, which aren't counted, often outweigh it.", "The gradient at Ir is less sure than the known error says.", "The remaining notes are on the crystal's structure and ground state.", "The magnetic order is undecided, since the lowest states are too close to rank with confidence. DFT often gives a metal weak moments that the real one lacks, so this one's may not be real."]}, "run_times": {"this_property": ["r²SCAN single point with electric field gradients (18 atoms, 546 k-points, spin-polarised): 2.3 min on 16 vCPUs (Intel Xeon).", "r²SCAN single point with electric field gradients on a coarser k-mesh as a check (18 atoms, 270 k-points, spin-polarised): 3.0 min on 16 vCPUs (Intel Xeon).", "r²SCAN single point (18 atoms, 264 k-points, spin-polarised): 2.3 min on 16 vCPUs (AMD EPYC).", "Together these used 2.0 vCPU-hours."]}}